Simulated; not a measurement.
{"series": "Binding of L, with a charge of 0, to give Co(III) with 2 × L, at a net charge of +3", "what_changes": "the ligand L", "about": "These values are gathered from the members' own records, and the series may have further members that aren't given here. A pair of members is compared in the methods that have both. The methods disagree on it if two put it in opposite orders, each by more than any stated margin, and it's otherwise too close to tell if one is within that margin. Signs are counted likewise. A percentage is null where the mean size is within the margin. Agreement between methods doesn't show that they're right.", "quantities": [{"quantity": "log₁₀ K of binding, with 12 outer waters", "methods_and_checks": ["Single points in def2-TZVPD and SMD water, with any CCSD(T) in a local approximation (DLPNO) and near its basis limit, on B3LYP-D4's structures and vibrations of the lowest forms that a learned potential proposed, at 25 °C. Any CCSD(T) has ωB97M-V's outer waters. All methods share their arrangements, which scatter by about 6 kJ/mol a solute, so small differences between members may be chance. Against 553 binding constants that were measured, or follow from measured constants, ωB97M-V's values with 12 outer waters were 2.5 powers of ten off on average (50% of their mean size), with a mean error of +1.8. The other methods' average misses were: PBE0-D3(BJ) 3.3, r²SCAN-D4 2.9, CCSD(T) 2.5 (on 131). Between like-charged cases that differ only in the ion or the ligand, the 2741 changes were off by 67% of their measured mean size, and 92% of the 1754 of a power of ten or more had the right sign. Within one oxidation state, the 2708 changes were off by 67% of their measured mean size, and 92% of the 1736 of a power of ten or more had the right sign. The check of ωB97M-V, whose marks were 2 powers of ten, 50% and 85%, was missed."]}, {"quantity": "log₁₀ K of binding, with no outer waters", "methods_and_checks": ["Single points in def2-TZVPD and SMD water, with any CCSD(T) in a local approximation (DLPNO) and near its basis limit, on B3LYP-D4's structures and vibrations of the lowest forms that a learned potential proposed, at 25 °C. Each species' form was chosen by ωB97M-V, allowing for outer waters, and so needn't be its lowest without them, or in another method. Against 553 binding constants that were measured, or follow from measured constants, ωB97M-V's values with no outer waters were 9.3 powers of ten off on average (185% of their mean size), with a mean error of +9.3. The other methods' average misses were: PBE0-D3(BJ) 10.0, r²SCAN-D4 10.1, LC-ωPBE-D3(BJ) 10.4, CCSD(T) 9.1 (on 188). Between like-charged cases that differ only in the ion or the ligand, the 2741 changes were off by 121% of their measured mean size, and 93% of the 1754 of a power of ten or more had the right sign. Within one oxidation state, the 2708 changes were off by 120% of their measured mean size, and 93% of the 1736 of a power of ten or more had the right sign. The check of ωB97M-V, whose marks were 2 powers of ten, 50% and 85%, was missed."], "members": [{"member": "1,2,4-triazole, as C₂H₃N₃", "note": "[Co(C₂H₃N₃)(H₂O)₅]³⁺ + C₂H₃N₃ ⇌ [Co(C₂H₃N₃)₂(H₂O)₄]³⁺ + H₂O.", "ωB97M-V": 7.9, "PBE0-D3(BJ)": 8.8, "r²SCAN-D4": 8.5, "LC-ωPBE-D3(BJ)": 10.0}, {"member": "ammonia, as NH₃", "note": "[Co(NH₃)(H₂O)₅]³⁺ + NH₃ ⇌ [Co(NH₃)₂(H₂O)₄]³⁺ + H₂O.", "ωB97M-V": 11.0, "PBE0-D3(BJ)": 12.0, "r²SCAN-D4": 11.3, "LC-ωPBE-D3(BJ)": 12.7, "CCSD(T)": 12.1}, {"member": "ethanolamine, as C₂H₇NO", "note": "[Co(C₂H₇NO)(H₂O)₄]³⁺ + C₂H₇NO ⇌ [Co(C₂H₇NO)₂(H₂O)₂]³⁺ + 2 H₂O.", "ωB97M-V": 15.0, "PBE0-D3(BJ)": 15.8, "r²SCAN-D4": 15.4, "LC-ωPBE-D3(BJ)": 17.4, "CCSD(T)": 16.7}, {"member": "ethylenediamine, as C₂H₈N₂", "note": "[Co(C₂H₈N₂)(H₂O)₄]³⁺ + C₂H₈N₂ ⇌ [Co(C₂H₈N₂)₂(H₂O)₂]³⁺ + 2 H₂O. Its record lists a doubt.", "ωB97M-V": 24.4, "PBE0-D3(BJ)": 26.0, "r²SCAN-D4": 24.8, "LC-ωPBE-D3(BJ)": 28.0, "CCSD(T)": 26.3}, {"member": "imidazole, as C₃H₄N₂", "note": "[Co(C₃H₄N₂)(H₂O)₅]³⁺ + C₃H₄N₂ ⇌ [Co(C₃H₄N₂)₂(H₂O)₄]³⁺ + H₂O. Its record lists a doubt.", "ωB97M-V": 10.4, "PBE0-D3(BJ)": 10.9, "r²SCAN-D4": 10.8, "LC-ωPBE-D3(BJ)": 12.5}, {"member": "pyrazole, as C₃H₄N₂", "note": "[Co(C₃H₄N₂)(H₂O)₅]³⁺ + C₃H₄N₂ ⇌ [Co(C₃H₄N₂)₂(H₂O)₄]³⁺ + H₂O.", "ωB97M-V": 7.3, "PBE0-D3(BJ)": 7.9, "r²SCAN-D4": 7.6, "LC-ωPBE-D3(BJ)": 9.2}], "agreement": {"margin": 0.5, "all methods": {"on_each_member's_sign": {"agree": 6, "disagree": 0}, "on_each_pair's_order": {"agree": 14, "disagree": 0, "too_close_to_tell": 1}}, "PBE0-D3(BJ) against ωB97M-V": {"on_each_member's_sign": {"agree": 6, "disagree": 0}, "on_each_pair's_order": {"agree": 15, "disagree": 0}, "mean_difference": 0.9, "mean_absolute_difference_as_percent_of_the_mean_size": 7.1, "mean_absolute_difference_in_changes_between_members_as_percent_of_their_mean_size": 6.3}, "r²SCAN-D4 against ωB97M-V": {"on_each_member's_sign": {"agree": 6, "disagree": 0}, "on_each_pair's_order": {"agree": 14, "disagree": 0, "too_close_to_tell": 1}, "mean_difference": 0.4, "mean_absolute_difference_as_percent_of_the_mean_size": 3.2, "mean_absolute_difference_in_changes_between_members_as_percent_of_their_mean_size": 1.7}, "LC-ωPBE-D3(BJ) against ωB97M-V": {"on_each_member's_sign": {"agree": 6, "disagree": 0}, "on_each_pair's_order": {"agree": 14, "disagree": 0, "too_close_to_tell": 1}, "mean_difference": 2.3, "mean_absolute_difference_as_percent_of_the_mean_size": 18.2, "mean_absolute_difference_in_changes_between_members_as_percent_of_their_mean_size": 10.2}, "CCSD(T) against ωB97M-V": {"on_each_member's_sign": {"agree": 3, "disagree": 0}, "on_each_pair's_order": {"agree": 3, "disagree": 0}, "mean_difference": 1.57, "mean_absolute_difference_as_percent_of_the_mean_size": 9.3, "mean_absolute_difference_in_changes_between_members_as_percent_of_their_mean_size": 6.0}}}, {"quantity": "the product's shortest bond from the centre to that ligand, in Å", "methods_and_checks": ["B3LYP-D4 in C-PCM water, with no outer waters. Each species' form was chosen by ωB97M-V, allowing for outer waters, and so needn't be its lowest without them, or in another method."], "members": [{"member": "1,2,4-triazole, as C₂H₃N₃", "note": "In [Co(C₂H₃N₃)₂(H₂O)₄]³⁺.", "B3LYP-D4": 1.901}, {"member": "ammonia, as NH₃", "note": "In [Co(NH₃)₂(H₂O)₄]³⁺.", "B3LYP-D4": 1.919}, {"member": "ethanolamine, as C₂H₇NO", "note": "In [Co(C₂H₇NO)₂(H₂O)₂]³⁺.", "B3LYP-D4": 1.92}, {"member": "ethylenediamine, as C₂H₈N₂", "note": "In [Co(C₂H₈N₂)₂(H₂O)₂]³⁺.", "B3LYP-D4": 1.937}, {"member": "imidazole, as C₃H₄N₂", "note": "In [Co(C₃H₄N₂)₂(H₂O)₄]³⁺.", "B3LYP-D4": 1.898}, {"member": "pyrazole, as C₃H₄N₂", "note": "In [Co(C₃H₄N₂)₂(H₂O)₄]³⁺.", "B3LYP-D4": 1.904}]}]}